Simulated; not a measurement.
{"formula": "PbSe", "space_group": "Pm-3m", "property": "band gap", "method": {"name": "HSE06, without phonons or spin–orbit coupling, but for the values that name the coupling", "program": "dft", "known_error": "In our tests HSE06 closed several narrow gaps, of up to 0.3 eV, and an optical one of 0.75 eV. A zero can also be false where the real crystal has a lower symmetry."}, "notes": ["The calculation keeps the crystal's symmetry, so it could miss a gap that needs orbitals or charges to order, or atoms to pair."], "values": {"band_gap_eV": 0.0, "band_gap_with_spin_orbit_eV": 0.0}, "measured": ["Measured on PbSe (Fm-3m): band gap 0.28 eV (300 K).", "Measured on PbSe (rocksalt, Fm-3m): band gap 0.26 eV (direct).", "Measured on PbSe (cubic, Fm-3m): band gap 0.27 eV (300 K)."], "structure": {"cell": {"a": 3.739}, "sites": [["Pb", "1a", 0, 0, 0], ["Se", "1b", 0.5, 0.5, 0.5]], "relaxed_in": "r²SCAN+rVV10", "starting_structure": "a calculated one from the Materials Project"}, "ground_state": {"method": "r²SCAN+rVV10", "program": "dft", "energy_above_hull_meV_per_atom": 238, "band_gap_eV": 0.0, "band_gap_with_spin_orbit_eV": 0.0, "magnetic_order": "none"}, "notes_on_the_results": {"notes": ["When HSE06 is made self-consistent with spin–orbit coupling, there is still no gap.", "The remaining notes are on the crystal's structure and ground state.", "The crystal lies 238 meV per atom above another structure of this formula, a measured one (COD 9011360) in space group Fm-3m.", "Spin–orbit coupling takes the ground state's density of states at the Fermi level from 0.31 to 0.41 per eV per atom."]}, "run_times": {"this_property": ["HSE06 single point with band energies (2 atoms, 7×7×7 k-mesh, bands at 4 k-points): 21 s on 16 vCPUs (AMD EPYC).", "r²SCAN+SOC single point with band energies (2 atoms, 500 k-points, with a search for the band edges over many further k-points): 12 s on 4 vCPUs (AMD EPYC).", "HSE06+SOC single point with band energies (2 atoms, 7×7×7 k-mesh, bands at 4 k-points): 79 s on 16 vCPUs (AMD EPYC).", "r²SCAN single point, 2 runs (2 atoms): 1 s (256 k-points) and 3 s (4,394 k-points) on 4 vCPUs (AMD EPYC).", "r²SCAN single point with band energies, 4 runs (2 atoms, 864 k-points): from 2 s (bands at 13 k-points) to 7 s (bands at 449 k-points) on 4 vCPUs, summing to 16 s.", "Together these used 29 vCPU-minutes."]}}